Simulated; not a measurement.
{"series": "Permittivity and gap: Ruddlesden–Popper Ba₃M₂O₇, as a (001) film at +2% biaxial strain", "what_changes": "M", "about": "These values are gathered from the members' own records, and the series may have further members that aren't given here. A pair of members is compared in the methods that have both. The methods disagree on it if two put it in opposite orders, each by more than any stated margin, and it's otherwise too close to tell if one is within that margin. Signs are counted likewise. A percentage is null where the mean size is within the margin. Agreement between methods doesn't show that they're right.", "quantities": [{"quantity": "1000 over the static permittivity normal to the film", "methods_and_checks": [{"for": ["Hf", "Zr"], "about": "DFT in VASP at 0 K, in small ordered cells, from structures that the learned potential PET-MAD proposed. Each functional has its own relaxations. A ferroelectric cell's permittivity is that of one frozen domain. So a dopant or strain that makes it more polar can lower it here, and yet raise it at room temperature, by bringing the Curie point nearer. No such permittivity has a check against measurements. Of the checks against measurements that bear on such cells, r²SCAN+rVV10 passed 2 and missed 1, as the members' records say."}, {"for": ["Ti"], "about": "DFT in VASP at 0 K, in small ordered cells, from structures that the learned potential PET-MAD proposed. Each functional has its own relaxations. A ferroelectric cell's permittivity is that of one frozen domain. So a dopant or strain that makes it more polar can lower it here, and yet raise it at room temperature, by bringing the Curie point nearer. No such permittivity has a check against measurements. Of the checks against measurements that bear on such cells, r²SCAN+rVV10 passed 2 and missed 3, as the members' records say."}], "members": [{"member": "Hf", "note": "Its own record lists a doubt.", "r²SCAN+rVV10": 52.6, "PBEsol": 48.0, "LDA": 50.4}, {"member": "Ti", "note": "By formal charges, its ions' shifts give a polarisation in µC/cm² of 21.1 in r²SCAN+rVV10, 21.2 in PBEsol and 17.8 in the LDA. Its own record lists a doubt.", "r²SCAN+rVV10": 43.0, "PBEsol": 41.2, "LDA": 43.1}, {"member": "Zr", "note": "Its own record lists a doubt.", "r²SCAN+rVV10": 46.6, "PBEsol": 43.9, "LDA": 46.6}], "agreement": {"margin": 0.5, "all methods": {"on_each_member's_sign": {"agree": 3, "disagree": 0}, "on_each_pair's_order": {"agree": 3, "disagree": 0}}, "PBEsol against r²SCAN+rVV10": {"on_each_member's_sign": {"agree": 3, "disagree": 0}, "on_each_pair's_order": {"agree": 3, "disagree": 0}, "mean_difference": -3.03, "mean_absolute_difference_as_percent_of_the_mean_size": 6.4, "mean_absolute_difference_in_changes_between_members_as_percent_of_their_mean_size": 29.2}, "LDA against r²SCAN+rVV10": {"on_each_member's_sign": {"agree": 3, "disagree": 0}, "on_each_pair's_order": {"agree": 3, "disagree": 0}, "mean_difference": -0.7, "mean_absolute_difference_as_percent_of_the_mean_size": 1.6, "mean_absolute_difference_in_changes_between_members_as_percent_of_their_mean_size": 24.0}}}, {"quantity": "1000 over the mean static permittivity", "methods_and_checks": [{"for": ["Hf", "Zr"], "about": "DFT in VASP at 0 K, in small ordered cells, from structures that the learned potential PET-MAD proposed. Each functional has its own relaxations. A ferroelectric cell's permittivity is that of one frozen domain. So a dopant or strain that makes it more polar can lower it here, and yet raise it at room temperature, by bringing the Curie point nearer. No such permittivity has a check against measurements. Of the checks against measurements that bear on such cells, r²SCAN+rVV10 passed 2 and missed 1, as the members' records say."}, {"for": ["Ti"], "about": "DFT in VASP at 0 K, in small ordered cells, from structures that the learned potential PET-MAD proposed. Each functional has its own relaxations. A ferroelectric cell's permittivity is that of one frozen domain. So a dopant or strain that makes it more polar can lower it here, and yet raise it at room temperature, by bringing the Curie point nearer. No such permittivity has a check against measurements. Of the checks against measurements that bear on such cells, r²SCAN+rVV10 passed 2 and missed 3, as the members' records say."}], "members": [{"member": "Hf", "note": "Its own record lists a doubt.", "r²SCAN+rVV10": 24.9, "PBEsol": 18.1, "LDA": 19.4}, {"member": "Ti", "note": "By formal charges, its ions' shifts give a polarisation in µC/cm² of 21.1 in r²SCAN+rVV10, 21.2 in PBEsol and 17.8 in the LDA. Its own record lists a doubt.", "r²SCAN+rVV10": 35.3, "PBEsol": 31.8, "LDA": 27.1}, {"member": "Zr", "note": "Its own record lists a doubt.", "r²SCAN+rVV10": 16.3, "PBEsol": 10.8, "LDA": 11.7}], "agreement": {"margin": 0.4, "all methods": {"on_each_member's_sign": {"agree": 3, "disagree": 0}, "on_each_pair's_order": {"agree": 3, "disagree": 0}}, "PBEsol against r²SCAN+rVV10": {"on_each_member's_sign": {"agree": 3, "disagree": 0}, "on_each_pair's_order": {"agree": 3, "disagree": 0}, "mean_difference": -5.27, "mean_absolute_difference_as_percent_of_the_mean_size": 20.7, "mean_absolute_difference_in_changes_between_members_as_percent_of_their_mean_size": 17.4}, "LDA against r²SCAN+rVV10": {"on_each_member's_sign": {"agree": 3, "disagree": 0}, "on_each_pair's_order": {"agree": 3, "disagree": 0}, "mean_difference": -6.1, "mean_absolute_difference_as_percent_of_the_mean_size": 23.9, "mean_absolute_difference_in_changes_between_members_as_percent_of_their_mean_size": 18.9}}}, {"quantity": "the permittivity between fields of ±1 MV/cm normal to the film", "methods_and_checks": [{"for": ["Hf", "Zr"], "about": "DFT in VASP at 0 K, in small ordered cells, from structures that the learned potential PET-MAD proposed. Each functional has its own relaxations. For such cells it has no check against measurements."}, {"for": ["Ti"], "about": "DFT in VASP at 0 K, in small ordered cells, from structures that the learned potential PET-MAD proposed. Each functional has its own relaxations. Of the checks against measurements that bear on such cells, r²SCAN+rVV10 passed none and missed 1, as the members' records say."}], "members": [{"member": "Hf", "note": "Its own record lists a doubt.", "r²SCAN+rVV10": 19.0, "PBEsol": 20.8, "LDA": 19.8}, {"member": "Ti", "note": "Its own record lists a doubt.", "r²SCAN+rVV10": 23.2, "PBEsol": 24.3, "LDA": 23.2}, {"member": "Zr", "note": "Its own record lists a doubt.", "r²SCAN+rVV10": 21.4, "PBEsol": 22.8, "LDA": 21.4}], "agreement": {"margin": 0.7, "all methods": {"on_each_member's_sign": {"agree": 3, "disagree": 0}, "on_each_pair's_order": {"agree": 3, "disagree": 0}}, "PBEsol against r²SCAN+rVV10": {"on_each_member's_sign": {"agree": 3, "disagree": 0}, "on_each_pair's_order": {"agree": 3, "disagree": 0}, "mean_difference": 1.43, "mean_absolute_difference_as_percent_of_the_mean_size": 6.8, "mean_absolute_difference_in_changes_between_members_as_percent_of_their_mean_size": 16.7}, "LDA against r²SCAN+rVV10": {"on_each_member's_sign": {"agree": 3, "disagree": 0}, "on_each_pair's_order": {"agree": 3, "disagree": 0}, "mean_difference": 0.267, "mean_absolute_difference_as_percent_of_the_mean_size": 1.3, "mean_absolute_difference_in_changes_between_members_as_percent_of_their_mean_size": 19.0}}}, {"quantity": "the gap, in eV", "methods_and_checks": ["DFT in VASP at 0 K, in small ordered cells, from structures that the learned potential PET-MAD proposed. Each functional has its own relaxations, but for the hybrids and any G₀W₀, which are on the r²SCAN+rVV10 structures. Of the checks against measurements that bear on such cells, HSE06 passed 1 and missed none, as the members' records say."], "members": [{"member": "Hf", "note": "Its own record lists a doubt.", "r²SCAN+rVV10": 3.97, "PBEsol": 3.39, "LDA": 3.33, "HSE06": 5.0, "dielectric-dependent hybrid": 5.48}, {"member": "Ti", "note": "Its own record lists a doubt.", "r²SCAN+rVV10": 2.91, "PBEsol": 2.48, "LDA": 2.31, "HSE06": 4.06, "dielectric-dependent hybrid": 4.27}, {"member": "Zr", "note": "Its own record lists a doubt.", "r²SCAN+rVV10": 3.55, "PBEsol": 3.02, "LDA": 3.02, "HSE06": 4.56, "dielectric-dependent hybrid": 4.97}], "agreement": {"margin": 0.02, "all methods": {"on_each_member's_sign": {"agree": 3, "disagree": 0}, "on_each_pair's_order": {"agree": 3, "disagree": 0}}, "PBEsol against r²SCAN+rVV10": {"on_each_member's_sign": {"agree": 3, "disagree": 0}, "on_each_pair's_order": {"agree": 3, "disagree": 0}, "mean_difference": -0.513, "mean_absolute_difference_as_percent_of_the_mean_size": 14.8, "mean_absolute_difference_in_changes_between_members_as_percent_of_their_mean_size": 14.2}, "LDA against r²SCAN+rVV10": {"on_each_member's_sign": {"agree": 3, "disagree": 0}, "on_each_pair's_order": {"agree": 3, "disagree": 0}, "mean_difference": -0.59, "mean_absolute_difference_as_percent_of_the_mean_size": 17.0, "mean_absolute_difference_in_changes_between_members_as_percent_of_their_mean_size": 10.4}, "HSE06 against r²SCAN+rVV10": {"on_each_member's_sign": {"agree": 3, "disagree": 0}, "on_each_pair's_order": {"agree": 3, "disagree": 0}, "mean_difference": 1.06, "mean_absolute_difference_as_percent_of_the_mean_size": 30.6, "mean_absolute_difference_in_changes_between_members_as_percent_of_their_mean_size": 13.2}, "dielectric-dependent hybrid against r²SCAN+rVV10": {"on_each_member's_sign": {"agree": 3, "disagree": 0}, "on_each_pair's_order": {"agree": 3, "disagree": 0}, "mean_difference": 1.43, "mean_absolute_difference_as_percent_of_the_mean_size": 41.1, "mean_absolute_difference_in_changes_between_members_as_percent_of_their_mean_size": 14.2}}}]}